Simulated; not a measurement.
{"formula": "ZnInGaTe3S", "space_group": "P1", "property": "surface energy and band edges", "of": {"face": "(1 0 0)", "terminations": ["S, with In at 0.59 Å beneath it as cut", "Te, with Zn at 0.47 Å beneath it as cut"]}, "method": {"name": "r²SCAN+rVV10 on a slab", "program": "dft"}, "notes": ["The cut breaks 2.6 In–Te (2.78 Å) and 2.6 Zn–S (2.35 Å) bonds per nm², for the two new faces together.", "The slab's two sides differ, so its energy and stress are their means, and any pair of numbers is in the order of the terminations.", "The slab is bare and stoichiometric. A learned potential (PET-OMat) chose its cut.", "The values leave out spin–orbit coupling.", "The remaining notes are on the crystal's structure and ground state.", "The gap in r²SCAN+rVV10 is typically 20 to 30% too narrow, by our tests.", "With spin–orbit coupling a gap in r²SCAN+rVV10 is usually too narrow, so it needn't be nearer the real one than the gap without."], "caution": "Some of these results are doubtful; see the notes after them.", "values": {"mean_surface_energy_J_per_m2": null, "ionisation_energy_eV": null, "electron_affinity_eV": null}, "structure": {"cell": {"a": 5.995, "b": 6.001, "c": 7.109, "alpha": 113.42, "beta": 114.85, "gamma": 91.76}, "sites": [["Zn", "1a", 0, 0, 0], ["In", "1a", 0.4643, 0.4659, 0.9935], ["Ga", "1a", 0.6971, 0.2379, 0.473], ["Te", "1a", 0.0894, 0.6189, 0.7099], ["Te", "1a", 0.581, 0.062, 0.7119], ["Te", "1a", 0.8795, 0.8778, 0.2706], ["S", "1a", 0.3517, 0.3422, 0.2478]], "relaxed_in": "r²SCAN+rVV10", "starting_structure": "a calculated one from the Open Quantum Materials Database", "slab": {"atoms": 28, "thickness_A": 21.1, "surface_cell": {"a": 6.0, "b": 7.11, "gamma": 113.4}}}, "ground_state": {"method": "r²SCAN+rVV10", "program": "dft", "energy_above_hull_meV_per_atom": 39, "magnetic_order": "none"}, "notes_on_the_results": {"notes": ["As cut, the slab has an electric field inside, from a polar cut or from charge that passes between its sides, and it wasn't relaxed. Another termination of this face needn't have one. Such a field tilts a slab's levels, and makes its energy depend on its thickness. So its figures are unreliable, and none is given as a value."], "on_the_method": {"known_error": "None applies, since it gives no value."}}, "run_times": {"this_property": ["The learned potential PET-OMat, first guess at the structure, which DFT may not use (7 atoms): 13 s on 4 vCPUs (Intel Xeon).", "The learned potential PET-OMat, screening and relaxations of candidate slabs, 6 runs (at most 128 atoms): from 55 s (1 face) to 3.3 min (13 faces) on 16 vCPUs (AMD EPYC), summing to 9.3 min.", "r²SCAN+rVV10 single point, 36 runs: from 8 s (14 atoms, 40 k-points) to 3.8 min (56 atoms, 50 k-points, cell with vacuum) on 16 vCPUs (AMD EPYC), summing to 38 min.", "r²SCAN+rVV10 single point, 5 runs (7 atoms): from 10 s to 15 s (both of those: 60 k-points) on 4 vCPUs, summing to 61 s.", "r²SCAN+rVV10 relaxation in a fixed cell, 2 runs (6 k-points, cell with vacuum): 52 s (42 atoms, 7 steps) and 1.7 min (56 atoms, 9 steps) on 16 vCPUs (AMD EPYC).", "r²SCAN+rVV10 single point with band energies (56 atoms, 8 k-points, bands at 17 k-points, cell with vacuum): 1.9 min on 16 vCPUs (AMD EPYC).", "r²SCAN+rVV10 single point with band energies, 2 runs (7 atoms, bands at 1 k-point): 12 s (45 k-points) and 21 s (100 k-points) on 4 vCPUs (AMD EPYC).", "HSE06 single point with band energies (7 atoms, 100 k-points, bands at 4 k-points): 26 s on 16 vCPUs (AMD EPYC).", "HSE06 single point (42 atoms, 4 k-points, cell with vacuum): 1.9 min on 16 vCPUs (AMD EPYC).", "Together these used 15 vCPU-hours.", "These runs were for 11 cuts of its faces together."]}}